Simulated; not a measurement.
{"formula": "La2Cu0.5Pd0.5O4", "space_group": "I4/mmm", "property": "random alloy", "of": {"alloy": "La2Cu1-xPdxO4", "x": 0.5}, "method": {"name": "r²SCAN on a special quasirandom cell of 112 atoms, at 0 K and without the entropy of mixing; the gap is HSE06's without spin–orbit coupling, from that cell's highest filled level to its lowest empty one", "program": "The DFT code, and icet 4.0 for the arrangement", "known_error": "In our tests on nine magnetic oxides of copper, HSE06's gap was always wider than the measured one, by 1.4 eV on average."}, "notes": ["The gap is that of one small arrangement, whose outermost levels may lie on a few atoms, so it can differ in a larger cell.", "In our tests two codes' mixing energies differed by up to 1.3 meV per atom, which here would be 0.04 eV in the interaction parameter.", "Without a U, r²SCAN's gap in a compound with moments on an open d shell can be several times too narrow, or missing.", "HSE06 can hold up the moments of an open d shell, and open a false gap in a compound that is really a metal, or make a real gap far too wide.", "r²SCAN can choose the wrong magnetic order for an end member, or give one to a crystal that really has none.", "The distances are means over each shared site's 4 nearest atoms.", "r²SCAN binds monovalent Cu in oxides too weakly against divalent Cu and the metal, by about 0.1 eV for each Cu atom in our test against measurement. So it makes Cu₂O unstable against CuO and Cu, though the real one is stable."], "values": {"band_gap_eV": 1.77, "mixing_energy_meV_per_atom": -6.0, "interaction_parameter_eV_per_shared_site": -0.167, "formation_energy_eV_per_atom": -2.852, "net_spin_moment_μB_per_atom": 0.0, "mean_sizes_of_spin_moments_in_atomic_spheres_μB": {"Cu": 0.49}, "density_g_per_cm3": 6.89, "volume_Å3_per_atom": 14.7, "volume_above_vegards_law_percent": 0.6, "mean_nearest_neighbour_distances_Å": {"Cu–O": 1.98, "Pd–O": 2.06}}, "structure": {"cell": {"a": 4.023, "c": 12.716}, "sites": [["La", "4e", 0, 0, 0.3497], [{"Cu": 0.5, "Pd": 0.5}, "2a", 0, 0, 0], ["O", "4c", 0, 0.5, 0], ["O", "4d", 0, 0.5, 0.25]], "relaxed_in": "r²SCAN", "starting_structure": "one between the relaxed La2CuO4 and La2PdO4, both begun in the structure of La2CuO4, which is a calculated one from the Materials Project"}, "ground_state": {"method": "r²SCAN", "program": "dft", "energy_above_hull_meV_per_atom": 17}, "notes_on_the_results": {"notes": ["By a learned potential, La2PdO4 would distort in this structure and gain 24 meV per atom. Its energy and volume leave that out, while the alloy's cell was free to distort, so the mixing energy may be too low, and the departure from Vegard's law may be the distortion's.", "Among measured and predicted phases the hull is of La4CuO7 (C2/m), La2Pd2O5 (P4_2/m) and La2CuO4 (I4/mmm), and lies 23 meV per atom below the end members in this structure, from which the mixing energy is taken.", "The cell's spins were started in the antiferromagnetic order that was found for La2CuO4. No other start was tried, so a lower state may exist, and a real alloy's spins may be disordered. The mixing energy is taken from each end member's own lowest state, which for La2PdO4 has no moments.", "The structure is the supercell's average, in La2CuO4's symmetry, and the atoms lie up to 0.32 Å from its sites. A learned potential took the relaxation's first steps, and DFT finished it.", "The formation energy is relative to double hcp La, fcc Cu, fcc Pd (ferromagnetic in r²SCAN, unlike the real metal; the moments lower that metal by about 10 meV per Pd atom) and O₂ molecules."]}, "run_times": {"this_property": ["r²SCAN single point, 8 runs: from 5 s (7 atoms, 288 k-points, light settings) to 14 s (14 atoms, 144 k-points, spin-polarised, light settings) on 4 vCPUs (AMD EPYC), summing to 68 s.", "r²SCAN single point, 2 runs (14 atoms, spin-polarised): 7 s (144 k-points, light settings) and 9 s (200 k-points) on 16 vCPUs (AMD EPYC).", "r²SCAN relaxation, 2 runs (7 atoms, 400 k-points): 9 s (4 steps) and 10 s (6 steps) on 4 vCPUs (AMD EPYC).", "r²SCAN relaxation, 2 runs (spin-polarised): 7 s (7 atoms, 400 k-points, 6 steps) and 11 s (14 atoms, 200 k-points, 4 steps) on 16 vCPUs (AMD EPYC).", "r²SCAN single point with band energies, 3 runs (14 atoms, 200 k-points, spin-polarised): from 13 s (bands at 51 k-points) to 16 s (bands at 128 k-points) on 16 vCPUs (AMD EPYC), summing to 44 s.", "The learned potential PET-MAD, first guess at the structure, which DFT may not use (7 atoms): 11 s on 4 vCPUs (AMD EPYC).", "r²SCAN single point, 9 runs: from 5 s (7 atoms, 256 k-points, light settings) to 17 s (14 atoms, 128 k-points, spin-polarised, light settings) on 4 vCPUs (AMD EPYC), summing to 86 s.", "r²SCAN single point (14 atoms, 144 k-points, spin-polarised, light settings): 10 s on 16 vCPUs (AMD EPYC).", "r²SCAN single point (112 atoms, 60 k-points, spin-polarised): 8.5 min on 32 vCPUs (AMD EPYC).", "r²SCAN relaxation, 3 runs (spin-polarised, 6 steps): from 9 s (7 atoms, 400 k-points) to 11 min (112 atoms, 24 k-points) on 16 vCPUs (AMD EPYC), summing to 11 min.", "r²SCAN single point with band energies (7 atoms, 400 k-points, bands at 184 k-points): 13 s on 4 vCPUs (AMD EPYC).", "r²SCAN single point with band energies, 2 runs (112 atoms, 60 k-points, spin-polarised): 13 min (bands at 65 k-points) and 14 min (bands at 77 k-points) on 32 vCPUs (AMD EPYC).", "The learned potential PET-OMat, relaxations of the shaken end members, with the choice of their supercell (112 atoms): 1.7 min on 4 vCPUs (Intel Xeon).", "icet and the learned potential PET-OMat, search for a special quasirandom structure, and its relaxation to start DFT from (112 atoms): 46 s on 4 vCPUs (Intel Xeon).", "HSE06 single point with band energies (112 atoms, 4 k-points, bands at 3 k-points, spin-polarised): 9.1 min on 32 vCPUs (AMD EPYC).", "Together these used 27 vCPU-hours.", "Its runs, timed or not, include those on its pure end members."]}}